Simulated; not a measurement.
{"fragment": "SiH3CH3", "formula": "SiCH6", "covered_by": "I*, 10 in the cell, or 6.5 a nm²", "face": "TaSi₂(10-12)", "about": "Part of a network of reactions for the thermal atomic layer deposition of TaSi2 on itself. The slab was cut from the crystal at rev-vdW-DF2's lattice (a = 4.800, c = 6.586 Å), and is 7.6 Å thick, with its lowest 52% of atoms held and Si outermost. In rev-vdW-DF2 it had the lowest surface energy of 24 endings of 6 low-index faces that aren't polar, each in its smallest cell, at chemical potentials midway between those of the film's equilibria with its two neighbouring solids. In rev-vdW-DF2's tests of this slab with Cl, CO and an adatom, a finer k-mesh than the energies' moved an energy of adsorption by up to 0.009 eV (0.6%), a wider cell (where the site was the same) by 0.01 eV (0.7%), and more held layers by 0.06 eV (3.8%), where the percentages are of those energies' mean size.", "method": "Plane-wave PAW DFT in our DFT code. rev-vdW-DF2 made the structures and vibrations, from starts that learned potentials proposed, and r²SCAN+rVV10, optB88-vdW and RPBE are single points on those structures. optB88-vdW is close kin to rev-vdW-DF2, so their agreement shows little. RPBE has no dispersion, so it binds large fragments too weakly, to the slab and to each other. A star marks what is adsorbed. Energies are electronic, with no zero-point energy unless they say so. PET-MAD ran with D3 dispersion. The slab is Ta27Si60, with its lowest 45 atoms held, in a cell of 1.53 nm² by 27.5 Å, with a dipole correction. Its k-mesh is 2×2 shifted for structures and 3×3 shifted for energies, which are extrapolated from a Gaussian smearing of 0.2 eV. Each energy had a search for lower electronic states. rev-vdW-DF2's also tested for a magnet, and the other methods have spin only where it found one. In a bond or a structure the slab's atoms are marked (s) and the layer's (l), and z is from the slab's highest atom under the layer alone. Atoms count as bonded within 1.22 times the sum of their covalent radii plus 0.1 Å, and hollows of different stacking aren't told apart. Wavenumbers are with the slab held still, so by the reduced mass the stretch of a bond to one of its atoms is too low, by up to about half where that atom is much the lighter. The layer is held still too, so the stretch of a heavy atom's bond to one of its light atoms can be several times too low. The layer's copies are spectators, and whatever the equation names is added to them. Every structure has that same count, which stay whole on the slab but are arranged anew, and its energy is taken against the layer alone, as its own search arranged it, which needn't be the lowest way. What is added can squeeze the spectators into the rest of a small cell, which can cost more than on a wide face at this coverage. Only a metal atom that is added, bare or in a complex, may bond to spectators, and not if one of its ligands is their like. Any other bond to one counts as another species, and so as another step. Whether such a layer would form, or last at a process's temperature, isn't tested here.", "the_layer_alone_in_rev-vdW-DF2": {"copies_by_their_bonds": {"I to 1 Si and 1 Ta": 5, "I to 1 Si": 4, "I to 1 Ta": 1}, "it_rebuilds_the_face": "It moves atoms of the slab by up to about 0.8 Å."}, "known_errors": ["Against 9 binding energies of H, O and small molecules on Ru, Rh and Ir, derived from measurements, the mean absolute error was 0.33 eV (29% of the mean size) in rev-vdW-DF2, 0.49 (43%) in r²SCAN+rVV10, 0.33 (29%) in optB88-vdW and 0.29 (25%) in RPBE. In rev-vdW-DF2, all of them were too strong. RPBE's error is mostly that of NH₃ and two alkanes, which it binds too weakly or not at all. In rev-vdW-DF2, 7 differences between them of over 0.2 eV (0.61 on average) were 25% off, and 100% had the right sign. So rev-vdW-DF2 missed our pass mark (0.2 eV and 25%, with differences under 50% off and 85% right in sign). Trends between faces are barely tested. No measured case had a halogen, a precursor or a large ligand, or was on Mo or a compound.", "That check is of clean faces. Among spectators only two values were checked, water's binding among O on Ru and CO's barrier to burning among O on Rh (with 0.44 of a layer, against the measured 0.5), and the mean absolute error was 0.18 eV (20% of the mean size) in rev-vdW-DF2, 0.33 (37%) in r²SCAN+rVV10, 0.18 (21%) in optB88-vdW and 0.27 (30%) in RPBE. These are too few for a pass.", "A lower arrangement may exist. A fragment that is no step's reactant has seldom had such a start.", "Of 161 random states and tops on covered faces, a search twice as long from another seed found one lower by over 0.1 eV for 29 (18%), by 1.12 eV at most, and only a higher one for 25. It found one for 1 of the 2 that had none.", "In 14 random cases with no spin in the narrower cells, VASP's r²SCAN+rVV10 gave the saddles' heights over their two ends within 0.008 eV of this program's on average (1.0% of their mean size), and 0.04 eV at worst."], "search": "The learned potential PET-MAD relaxed 112 starts, and then 96 changes to the lowest. The starts brought the free molecule down onto the layer or into a hole in it, or took its poses from the clean face, so a lower form may lie behind a barrier. Some were set aside, as two spectators came within bonding distance (6 starts); it broke up (2 starts); it bonded to a spectator (1 start). Another learned potential relaxed the lowest again. DFT relaxed 6 of the proposed structures.", "reaction": "SiH3CH3(g) → SiH3CH3*", "its_energy_eV": {"covered": {"rev-vdW-DF2": -0.26, "r²SCAN+rVV10": -0.28, "optB88-vdW": -0.35, "RPBE": 0.11, "range": "0.46 eV, 184% of their mean size (0.09 eV without RPBE)", "signs": "differ, but only by RPBE's"}}, "entrance": {"about": "A rough estimate of what it costs to get through the layer. PET-MAD pressed the molecule through the layer onto the slab and lifted it off in several ways, and DFT relaxed only the highest point of the lowest one or two, with the height of its centre held and springs that keep its bonds from stretching far, which can raise it. A point whose layer then moved by over 0.8 Å is passed over, so the easiest way in may be lower. It lay 1.8 Å from the slab. That is no saddle, it includes any rearranging of the layer, and the factor has no entropy. In rev-vdW-DF2 it takes 1.9 eV/Å to hold it there, so it's on a steep slope, and the top lies elsewhere.", "above_the_free_molecule_eV": {"r²SCAN+rVV10": 1.2, "optB88-vdW": 1.42, "RPBE": 2.65, "signs": "agree"}, "°C": [200, 300, 400], "log10_Boltzmann_factor": {"rev-vdW-DF2": [-13.4, -11.1, -9.4], "r²SCAN+rVV10": [-12.8, -10.5, -9.0], "optB88-vdW": [-15.1, -12.5, -10.6], "RPBE": [-28.2, -23.3, -19.8], "range": [15.4, 12.8, 10.8], "range_without_RPBE": [2.3, 2.0, 1.6]}}, "in_rev-vdW-DF2": {"bonded": "it lies clear of the slab", "bonds_to_the_slab_Å": "none, and the nearest contact is 4.89 Å", "own_bonds_Å": {"C1–H2": 1.1, "C1–H3": 1.1, "C1–H4": 1.1, "C1–Si5": 1.88, "Si5–H6": 1.5, "Si5–H7": 1.49, "Si5–H8": 1.5}, "bader_charge_e": -0.02, "bader_charges_e": {"C1": -0.72, "H2": 0.02, "H3": 0.01, "H4": 0.01, "Si5": 2.66, "H6": -0.67, "H7": -0.67, "H8": -0.67}, "work_function_eV": {"the_layer_alone": 4.92, "with_it": 4.93}, "wavenumbers_cm-1": "19 32 43 50 71 116 217 505 509 685 857 858 911 931 933 1244 1407 1408 2136 2141 2157 2944 3021 3023", "to_the_nearest_spectators_Å": ["H2–I(l) 3.34", "H2–I(l) 3.44", "H2–I(l) 3.46"], "structure_Å": "C1 0.00 0.00 4.99; H2 -0.25 0.16 3.93; H3 -0.42 -0.97 5.30; H4 -0.49 0.79 5.57; Si5 1.86 0.04 5.25; H6 2.44 1.33 4.77; H7 2.20 -0.12 6.69; H8 2.52 -1.07 4.49; I(l) 0.07 -2.15 1.53; I(l) -0.17 3.27 2.47; I(l) -3.36 -0.25 2.46"}, "notes": ["On the clean face it relaxed to SiHCH3* + 2 H*."], "doubts": ["Some of these results are doubtful; see the notes after them."], "notes_on_the_results": {"doubts": ["SiH3CH3*, with the layer, moves an atom of the slab by about 0.81 Å, so it doesn't simply lie on the face as that was cut.", "In rev-vdW-DF2 5 of 6 starts of SiH3CH3* didn't stay as they were. The lowest of those bonded to a spectator, or changed or pushed off one, 0.05 eV below the given state, which may be short-lived."]}, "run_times": ["a search for a fragment's layers with the learned potential PET-MAD (103 atoms): 1,424 s on 16 vCPUs (AMD EPYC).", "anneals by molecular dynamics, and relaxations with a learned potential, and not DFT (97 atoms): 120 s on one shared H100.", "relaxations with a learned potential, and not DFT, 2 runs (97 to 105 atoms): 1 to 2 s each on one shared H100.", "rev-vdW-DF2 relaxation of a slab in our DFT code, 10 runs (97 to 105 atoms): 125 to 1,157 s each on 16 vCPUs (AMD EPYC, Intel Xeon).", "rev-vdW-DF2 single point on a slab in our DFT code, with a search for lower electronic states, 5 runs (97 to 105 atoms): 62 to 872 s each on 16 vCPUs (AMD EPYC, Intel Xeon).", "a search for a fragment's poses with the learned potential PET-MAD (95 atoms): 370 s on 16 vCPUs (AMD EPYC).", "a search for a fragment's poses among spectators with the learned potential PET-MAD (105 atoms): 1,396 s on 16 vCPUs (AMD EPYC).", "r²SCAN+rVV10 single point on a slab in our DFT code, with a search for lower electronic states, 3 runs (97 to 105 atoms): 265 to 375 s each on 16 vCPUs (AMD EPYC, Intel Xeon).", "optB88-vdW single point on a slab in our DFT code, with a search for lower electronic states, 3 runs (97 to 105 atoms): 115 to 280 s each on 16 vCPUs (AMD EPYC, Intel Xeon).", "RPBE single point on a slab in our DFT code, with a search for lower electronic states, 3 runs (97 to 105 atoms): 93 to 120 s each on 16 vCPUs (AMD EPYC, Intel Xeon).", "rev-vdW-DF2 force constants of an adsorbate by finite differences in our DFT code, 2 runs (105 atoms): 1,788 to 2,754 s each on 16 vCPUs (Intel Xeon).", "rev-vdW-DF2 relaxation with a molecule's height held in our DFT code, with the learned potential PET-MAD choosing the steps, 2 runs (105 atoms): 166 to 413 s each on 16 vCPUs (AMD EPYC, Intel Xeon)."]}